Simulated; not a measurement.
{"formula": "RbCaAs", "space_group": "P4/nmm", "property": "dielectric response", "method": {"name": "r²SCAN perturbation theory for the field, and r²SCAN+rVV10 finite displacements for the vibrations, at 0 K", "program": "dft", "known_error": "In our tests against measurements, in r²SCAN, electronic permittivities of main-group and closed-shell compounds were typically 4% too high (65 crystals), and static ones under 20 were 4% off (85, mostly measured at room temperature)."}, "notes": ["The indices and the reflectance, at normal incidence, hold well below the gap and above the vibrations, and the polarisability is by Clausius and Mossotti's relation. A single permittivity is a mean over directions, and the single index and the reflectance follow from the mean electronic permittivity. The principal indices are listed lowest first, and the birefringence is their spread.", "Tensors have x along a and y in the plane of a and b, and a Born tensor is that of the atom at its site's listed position, with a row for each direction of the field.", "The listed frequencies are harmonic, at Γ and transverse, with each degenerate set given once. Stability away from Γ wasn't calculated.", "The remaining notes are on the crystal's structure and ground state.", "The gap in r²SCAN+rVV10 is typically 20 to 30% too narrow, by our tests."], "structure": {"origin_choice": 2, "cell": {"a": 5.114, "c": 7.887}, "sites": [["Rb", "2c", 0.25, 0.25, 0.3733], ["Ca", "2a", 0.75, 0.25, 0], ["As", "2c", 0.25, 0.25, 0.8135]], "relaxed_in": "r²SCAN+rVV10", "starting_structure": "a calculated one from the Materials Project"}, "values": {"static_permittivity": 10.9, "electronic_permittivity": 5.2, "ionic_permittivity": 5.75, "refractive_index": 2.28, "principal_refractive_indices": [2.194, 2.321, 2.321], "birefringence": 0.128, "reflectance_below_the_gap": 0.152, "electronic_polarisability_Å3_per_formula_unit": 14.4, "static_permittivity_tensor": [[12.4, 0, 0], [0, 12.4, 0], [0, 0, 7.93]], "electronic_permittivity_tensor": [[5.39, 0, 0], [0, 5.39, 0], [0, 0, 4.81]], "born_charges_e": [{"site": "Rb", "mean": 1.13, "tensor": [[1.02, 0, 0], [0, 1.02, 0], [0, 0, 1.35]]}, {"site": "Ca", "mean": 1.51, "tensor": [[1.85, 0, 0], [0, 1.85, 0], [0, 0, 0.81]]}, {"site": "As", "mean": -2.64, "tensor": [[-2.87, 0, 0], [0, -2.87, 0], [0, 0, -2.17]]}], "infrared_active_frequencies_cm-1": [50, 101, 194, 206], "permittivity_that_each_adds": [3.16, 0.87, 1.54, 0.17], "other_optical_frequencies_cm-1": [57, 84, 112, 135, 141, 229], "highest_polar_longitudinal_frequency_cm-1": 234}, "ground_state": {"method": "r²SCAN+rVV10", "program": "dft", "energy_above_hull_meV_per_atom": 0, "magnetic_order": "none"}, "notes_on_the_results": {"notes": ["Of the 5.75 that the ions add to the mean permittivity, 3.16 comes from the vibration at 50 cm⁻¹ (kinetic energy 57% Rb, 29% As and 13% Ca), 1.54 from that at 194 cm⁻¹ (67% Ca and 33% As) and 0.87 from that at 101 cm⁻¹ (55% Rb and 39% As). The polar vibrations' mean frequency, weighted by what each adds and taken over inverse squares, is 64 cm⁻¹.", "The lowest optical vibration's kinetic energy is 57% Rb, 29% As and 13% Ca, and the highest one's 91% Ca.", "The structure's symmetry forbids piezoelectricity."]}, "run_times": {"this_property": ["r²SCAN+rVV10 finite-difference Γ-point phonons with their ground state (6 atoms, 72 k-points): 22 s on 16 vCPUs (AMD EPYC).", "r²SCAN DFPT permittivity and Born charges with their ground state (6 atoms, 72 k-points, further k-points of its own for the field's response): 36 s on 4 vCPUs (AMD EPYC).", "Together these used 8.3 vCPU-minutes."]}}